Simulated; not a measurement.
{"formula": "K2EuTa5O15", "space_group": "Pbam", "property": "electric field gradients and quadrupole couplings", "method": {"name": "r²SCAN", "program": "dft", "known_error": "In our tests on 74 crystals, none a known magnet or with a U, 83 quadrupole couplings lay typically 10% from the measured ones, but small ones can be far off, and in four salts with nearly degenerate d orbitals Fe's Mössbauer splittings were mostly 1.6 to 3 times too large."}, "notes": ["The gradients are for atoms at rest. Vzz is the tensor's principal value of largest size. A coupling is the size of eQVzz/h, for the isotope's tabulated quadrupole moment Q (Stone, IAEA, INDC(NDS)-0833, 2021). A site's number counts its element's sites in the structure's order.", "Spin–orbit coupling is left out, which can move the gradients at and beside Eu and Ta. In our tests it moved some heavy elements' by next to nothing, and Bi's in Bi₂Se₃ by over half.", "The gradients are those of the magnetic state, whose order, uneven filling of the orbitals or slight distortion can give a site a gradient or an asymmetry that the structure's symmetry forbids. Where it makes a site's atoms differ, the largest is given. An NQR line leaves out the hyperfine field of that order, which would split it.", "The remaining notes are on the crystal's structure and ground state.", "r²SCAN puts Eu's filled 4f levels too high, which narrows the gap of a compound of divalent Eu or closes it, and its volume can be 5% too small. It also binds trivalent Eu too weakly, by about 0.6 eV for each Eu atom beyond its usual error, in our test against measurement.", "Beside the open 4f shell of trivalent Ce, Eu or Yb, the gap in r²SCAN usually opens at the 4f levels, and was 4 to 8 times too narrow in our tests on five oxides.", "r²SCAN can choose the wrong magnetic order, or give one to a crystal that really has none."], "caution": "Some of these results are doubtful; see the notes after them.", "values": {"sites": {"K": {"Vzz_1e21_V_per_m2": 1.57, "asymmetry": 0.37, "Vzz_axis": "at 87° to its shortest bond (to O)", "isotope": "39K", "quadrupole_coupling_size_MHz": 2.3, "highest_NQR_line_MHz": 1.17}, "Eu": {"Vzz_1e21_V_per_m2": null}, "Ta1": {"Vzz_1e21_V_per_m2": -14.1, "asymmetry": 0.83, "isotope": "181Ta", "quadrupole_coupling_size_MHz": 1079, "highest_NQR_line_MHz": 214}, "Ta2": {"Vzz_1e21_V_per_m2": -10.2, "asymmetry": 0.32, "isotope": "181Ta", "quadrupole_coupling_size_MHz": 782, "highest_NQR_line_MHz": 166}, "Ta3": {"Vzz_1e21_V_per_m2": -12.0, "asymmetry": 0.57, "isotope": "181Ta", "quadrupole_coupling_size_MHz": 918, "highest_NQR_line_MHz": 190}, "O1": {"Vzz_1e21_V_per_m2": -1.12, "asymmetry": 0.69, "isotope": "17O", "quadrupole_coupling_size_MHz": 0.696, "highest_NQR_line_MHz": 0.194}, "O2": {"Vzz_1e21_V_per_m2": 2.45, "asymmetry": 0.68, "isotope": "17O", "quadrupole_coupling_size_MHz": 1.52, "highest_NQR_line_MHz": 0.424}, "O3": {"Vzz_1e21_V_per_m2": -2.46, "asymmetry": 0.86, "isotope": "17O", "quadrupole_coupling_size_MHz": 1.52, "highest_NQR_line_MHz": 0.412}, "O4": {"Vzz_1e21_V_per_m2": 1.62, "asymmetry": 1.0, "isotope": "17O", "quadrupole_coupling_size_MHz": 1.0, "highest_NQR_line_MHz": 0.266}, "O5": {"Vzz_1e21_V_per_m2": 1.87, "asymmetry": 0.72, "isotope": "17O", "quadrupole_coupling_size_MHz": 1.16, "highest_NQR_line_MHz": 0.32}, "O6": {"Vzz_1e21_V_per_m2": 1.91, "asymmetry": 0.11, "isotope": "17O", "quadrupole_coupling_size_MHz": 1.18, "highest_NQR_line_MHz": 0.354}, "O7": {"Vzz_1e21_V_per_m2": 1.64, "asymmetry": 0.18, "isotope": "17O", "quadrupole_coupling_size_MHz": 1.02, "highest_NQR_line_MHz": 0.303}, "O8": {"Vzz_1e21_V_per_m2": 1.38, "asymmetry": 0.03, "isotope": "17O", "quadrupole_coupling_size_MHz": 0.855, "highest_NQR_line_MHz": 0.257}}}, "structure": {"cell": {"a": 12.507, "b": 12.631, "c": 3.907}, "sites": [["K", "4g", 0.1651, 0.3258, 0], ["Eu", "2a", 0, 0, 0], ["Ta", "2d", 0, 0.5, 0.5], ["Ta", "4h", 0.074, 0.788, 0.5], ["Ta", "4h", 0.2139, 0.0785, 0.5], ["O", "2c", 0, 0.5, 0], ["O", "4g", 0.0809, 0.8112, 0], ["O", "4g", 0.1921, 0.0729, 0], ["O", "4h", 0.0021, 0.6557, 0.5], ["O", "4h", 0.0686, 0.1479, 0.5], ["O", "4h", 0.1168, 0.947, 0.5], ["O", "4h", 0.1594, 0.4948, 0.5], ["O", "4h", 0.2153, 0.7161, 0.5]], "relaxed_in": "r²SCAN", "starting_structure": "a measured one from the Crystallography Open Database"}, "ground_state": {"method": "r²SCAN", "program": "dft", "energy_above_hull_meV_per_atom": 0, "magnetic_order": "ferromagnetic", "kind_of_order_is_decided_in_this_method": false}, "notes_on_the_results": {"notes": ["In 10²¹ V/m², Vzz comes out as −7.67 (asymmetry 0.63) at Eu. That isn't given as a value, since the f shell isn't half full, and this calculation can't be relied on for which of its orbitals are filled.", "Where the asymmetry is near 1, Vzz's sign and axis say little.", "The remaining notes are on the crystal's structure and ground state.", "The crystal's relaxation began in space group P4/mbm with 46 atoms in the primitive cell, and didn't keep that symmetry.", "Its Eu has a moment of about 6 μB, which marks it as trivalent, or nearly so. The real trivalent ion has no moment in its ground state, since its orbital moment, which is left out here, cancels its spin. r²SCAN also puts its one empty majority-spin 4f level at or just above the Fermi level, which closes any real gap or makes it far too narrow.", "The magnetic order is undecided, since no other order was obtained on this structure."]}, "run_times": {"this_property": ["r²SCAN single point with electric field gradients (46 atoms, 144 k-points, spin-polarised): 3.9 min on 16 vCPUs (AMD EPYC)."]}}